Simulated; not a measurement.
{"formula": "Ca10(PO4)6S", "space_group": "P-3", "property": "electric field gradients and quadrupole couplings", "method": {"name": "r²SCAN", "program": "dft", "known_error": "In our tests on 74 crystals, 83 quadrupole couplings of various elements lay typically 10% from the measured ones, and within 25% four times in five, though small ones can be far off."}, "notes": ["The gradients are for atoms at rest. Vzz is the tensor's principal value of largest size. A coupling is the size of eQVzz/h, for the isotope's tabulated quadrupole moment Q (Stone, IAEA, INDC(NDS)-0833, 2021). A site's number counts its element's sites in the structure's order.", "The remaining notes are on the crystal's structure and ground state.", "The gap in r²SCAN is typically 20 to 30% too narrow, by our tests."], "caution": "Some of these results are doubtful; see the notes after them.", "structure": {"cell": {"a": 9.455, "c": 6.817}, "sites": [["Ca", "2d", "1/3", "2/3", 0.0137], ["Ca", "2d", "1/3", "2/3", 0.521], ["Ca", "6g", -0.0105, 0.2467, 0.2453], ["P", "6g", 0.0285, 0.6294, 0.2528], ["O", "6g", 0.069, 0.7632, 0.4076], ["O", "6g", 0.1006, 0.7138, 0.0557], ["O", "6g", 0.1153, 0.5314, 0.301], ["O", "6g", 0.1579, 0.4832, 0.7564], ["S", "1a", 0, 0, 0]], "relaxed_in": "r²SCAN", "starting_structure": "a calculated one from the Materials Project"}, "values": {"sites": {"Ca1": {"Vzz_1e21_V_per_m2": 1.07, "asymmetry": 0.0, "isotope": "43Ca", "quadrupole_coupling_size_MHz": 1.05, "highest_NQR_line_MHz": 0.226}, "Ca2": {"Vzz_1e21_V_per_m2": -2.69, "asymmetry": 0.0, "isotope": "43Ca", "quadrupole_coupling_size_MHz": 2.65, "highest_NQR_line_MHz": 0.568}, "Ca3": {"Vzz_1e21_V_per_m2": -3.79, "asymmetry": 0.36, "isotope": "43Ca", "quadrupole_coupling_size_MHz": 3.74, "highest_NQR_line_MHz": 0.791}, "P": {"Vzz_1e21_V_per_m2": -0.64, "asymmetry": 0.88}, "O1": {"Vzz_1e21_V_per_m2": 7.81, "asymmetry": 0.34, "Vzz_axis": "towards a neighbouring P", "isotope": "17O", "quadrupole_coupling_size_MHz": 4.84, "highest_NQR_line_MHz": 1.42}, "O2": {"Vzz_1e21_V_per_m2": 7.54, "asymmetry": 0.16, "Vzz_axis": "towards a neighbouring P", "isotope": "17O", "quadrupole_coupling_size_MHz": 4.67, "highest_NQR_line_MHz": 1.39}, "O3": {"Vzz_1e21_V_per_m2": 7.74, "asymmetry": 0.17, "Vzz_axis": "towards a neighbouring P", "isotope": "17O", "quadrupole_coupling_size_MHz": 4.79, "highest_NQR_line_MHz": 1.43}, "O4": {"Vzz_1e21_V_per_m2": 8.17, "asymmetry": 0.17, "Vzz_axis": "at right angles to c (towards a neighbouring P)", "isotope": "17O", "quadrupole_coupling_size_MHz": 5.05, "highest_NQR_line_MHz": 1.51}, "S": {"Vzz_1e21_V_per_m2": 4.9, "asymmetry": 0.0, "isotope": "33S", "quadrupole_coupling_size_MHz": 8.23, "highest_NQR_line_MHz": 4.11}}}, "ground_state": {"method": "r²SCAN", "program": "dft", "energy_above_hull_meV_per_atom": 0, "magnetic_order": "none"}, "notes_on_the_results": {"notes": ["By Löwdin's projections, O1's p orbital along the axis of Vzz holds 1.57 electrons, and the two across it 1.77 each on average; O3's p orbital along the axis of Vzz holds 1.56 electrons, and the two across it 1.77 each on average; O4's p orbital along the axis of Vzz holds 1.56 electrons, and the two across it 1.77 each on average. These counts move charge from anions to cations, so they compare only between sites with like neighbours, and to about 0.03 electron. In our tests such counts followed large changes of a gradient, but not always those of about 10%.", "Where the asymmetry is near 1, Vzz's sign and axis say little."]}, "run_times": {"this_property": ["r²SCAN single point with electric field gradients (41 atoms, 96 k-points): 13 s on 16 vCPUs (AMD EPYC).", "r²SCAN single point (41 atoms, 96 k-points): 11 s on 16 vCPUs (AMD EPYC).", "Together these used 6.4 vCPU-minutes."]}}